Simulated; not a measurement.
{"formula": "Li2ScIO6", "space_group": "R3", "property": "point defect", "of": {"defect": "Mg on Li's site", "site": ["Li", "3a", 0, 0, 0]}, "method": {"name": "r²SCAN supercell at one k-point, searched from several starting structures in PBEsol, corrected for its size, and set against HSE06's band edges", "program": "VASP 6.6.1, with our DFT code for the band edges and the permittivity, and pydefect 0.10.1 for the correction"}, "notes": ["This Mg has its usual valence at a charge of +1, so at −1 the last electrons may be trapped on the host's atoms beside it, or lie in its own 3s shell. Only the nearest neighbours are listed, so longer bonds may be left out.", "The remaining notes are on the crystal's structure and ground state.", "The gap in r²SCAN is typically 20 to 30% too narrow, by our tests."], "caution": "Some of these results are doubtful; see the notes after them.", "values": {"stable_charges": null, "transition_levels": null, "formation_energy_with_fermi_level_at_valence_band_top_eV": null, "formation_energy_with_fermi_level_in_mid_gap_eV": null}, "structure": {"cell": {"a": 5.124, "c": 13.735}, "sites": [["Li", "3a", 0, 0, 0], ["Li", "3a", 0, 0, 0.4889], ["Sc", "3a", 0, 0, 0.2123], ["I", "3a", 0, 0, 0.706], ["O", "9b", 0.0116, 0.3794, 0.4465], ["O", "9b", 0.0502, 0.6836, 0.2892]], "relaxed_in": "r²SCAN", "starting_structure": "a calculated one from the Alexandria database"}, "ground_state": {"method": "r²SCAN", "program": "our DFT code", "energy_above_hull_meV_per_atom": 0, "magnetic_order": "none"}, "notes_on_the_results": {"notes": ["Charges from +1 to −1 were calculated, in a supercell of 80 atoms whose images lie 10.2 Å apart. There, at one mean-value k-point, away from Γ, VASP relaxed 14 defect structures with PBEsol, and then, with r²SCAN, the best at each charge that the defect held. A relaxation stops, often at its first step in the second functional, once it is predicted to gain under 4 meV more in the first or 8 meV in the second, and that gain is counted. One that runs out of steps may have up to 50 meV left. The size correction (after Kumagai and Oba) uses a static permittivity of 13.2 to 19.9 by axis. Of two sites it is on the one that is lowest at a charge of +1, by 0.09 eV in PBEsol. Its other charges were started only there, and on another site its levels may differ.", "The band edges are HSE06's, by our DFT code, 4.7 eV apart. Aligned by the mean electrostatic potential, HSE06's valence-band top lies 0.84 eV below r²SCAN's, and its conduction-band bottom 0.44 eV above r²SCAN's, whose gap is 3.39 eV with the supercell's settings. These values leave out spin–orbit coupling, which hardly changes the ground state's gap. Unless it is said below, a deep level stays put while those edges move, so its depth changes by that edge's shift.", "The defect's levels aren't settled, since at a charge of −1 a run didn't finish or didn't settle.", "The study goes on without counting those runs of the defect, so none of the numbers below is settled. As the Fermi level rises through the gap, the defect's charge goes from +1 to −1. (+1/−1) lies 3.66 eV above the valence-band top and 1.00 eV below the conduction-band bottom. It takes more than one electron at once (negative U), and there the charge 0 lies 0.17 eV higher. A missing state could only deepen the donor level.", "At a charge of +1, it has 6 O at 2.01 to 2.15 Å, where Li had 6 O at 1.98 to 2.28 Å. At a charge of −1, it has 6 O at 1.97 to 2.21 Å, where Li had 6 O at 1.98 to 2.28 Å.", "Formation energy, not settled: 0.21 eV with the Fermi level in mid-gap (−2.12 eV at the valence-band top and 0.54 eV at the conduction-band bottom), with chemical potentials, counted from the elements at 0 K, of −6.01 eV for Mg and −3.62 eV for Li, in equilibrium with I₂ gas at 1000 K and 1 bar, solid Sc₂O₃ from the Materials Project, solid Li₅IO₆ (structure by analogy) and solid LiMg₂IO₆ from Alexandria. By these energies the crystal can't form from I₂ and O₂ at 1000 K and 1 bar (−1.06 eV for I and −1.10 eV for O), so the growth that needs the least of those gases is taken, whether or not it is the best. Where the energy is below zero, the defect would form until it had moved the Fermi level.", "At a charge of −1 the defect can capture a hole from the valence-band top, which frees 3.50 eV. Its luminescence isn't settled, since its levels aren't, so these numbers are only for information. The atoms then move, by 2.9 amu^½ Å in mass-weighted distance, and give 1.06 eV to phonons, so the emission peaks at 2.43 eV. Of that relaxation, 0.35 eV is the correction for the cell's size, mostly for the ions' polarisation beyond it. The motion and its forces are only those within the cell. By the forces that set off that motion, the phonons' mean energy is 82 meV, and so the Huang–Rhys factor is 13. That makes the band 0.69 eV wide at half its height in the cold, and 0.72 eV at 300 K. The two states' parabolas cross 1.4 eV up, which is the classical barrier to capture without light. Any error in HSE06's gap passes into these energies. This capture is at the level (0/−1), 3.50 eV above the valence-band top and 1.17 eV below the conduction-band bottom. That isn't among the levels above, since the state at a charge of 0 misses being stable by 0.17 eV where it comes nearest. In that state, with one unpaired electron and 85% of the atoms' spin on one I and six O, it has 6 O at 1.99 to 2.17 Å, where Li had 6 O at 1.98 to 2.28 Å.", "At a charge of −1 at least one starting structure didn't settle, or rearranged the whole cell, and is left out."], "on_the_method": {"known_error": "Twenty donors' levels were 0.15 eV from measured ones on average, but the seven deeper than 0.1 eV were 0.4 off and the worst 1.4; formation energies were 0.5 eV off for Schottky and Frenkel pairs, nearly all in halides, and a like calculation of neutral oxygen vacancies was 0.8 eV off."}}, "run_times": {"this_property": ["Our DFT code, r²SCAN single point (10 atoms, 98 k-points): 10 s on 4 vCPUs (Intel Xeon).", "Our DFT code, HSE06 single point with band energies (10 atoms, 4×4×4 k-mesh, bands at 1 k-point): 15 s on 16 vCPUs (Intel Xeon).", "Our DFT code, r²SCAN single point with band energies (10 atoms, 6×6×6 k-mesh, bands at 4 k-points): 16 s on 4 vCPUs (Intel Xeon).", "Our DFT code, r²SCAN DFPT Γ-point phonons, permittivity and Born charges with their ground state (10 atoms, 98 k-points, further k-points of its own for the field's response): 22 s on 16 vCPUs (Intel Xeon).", "pydefect, finite-size charge corrections, 12 runs: 1 to 3 s each on 4 vCPUs (AMD EPYC), summing to 24 s.", "Its runs, timed or not, include those on the perfect crystal, and any on an element, but not those behind its hull of competing phases."]}}